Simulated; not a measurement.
{"formula": "GaAlN2", "space_group": "P-4m2", "property": "infrared spectrum", "method": {"name": "r²SCAN, from the harmonic vibrations at Γ and the Born charges", "program": "dft", "known_error": "In our tests of r²SCAN on 200 measured infrared and Raman lines of 41 crystals, half of the frequencies were within 1.6% and nine in ten within 7%, soft ones worst, but no intensity was compared with a measurement."}, "notes": ["By symmetry, the optical modes are A1, seen in Raman spectra alone; and 2B2 + 3E, seen in both Raman and infrared spectra.", "Only a few kinds of bond are examined in naming a mode's motion, so it may also stretch others.", "The lines are at their harmonic, transverse frequencies. Stability away from Γ wasn't calculated. Intensities are areas, averaged over directions and for a mole of the formula as it's written. A relative one has the largest as 100, and is null where symmetry forbids the line. Brackets give the direction of the field that is absorbed. Only the main shares of the kinetic energy are given.", "The remaining notes are on the crystal's structure and ground state.", "The gap in r²SCAN is typically 20 to 30% too narrow, by our tests."], "caution": "The crystal's structure or ground state is in some doubt; see the notes after the results.", "structure": {"cell": {"a": 3.139, "c": 4.423}, "sites": [["Ga", "1a", 0, 0, 0], ["Al", "1c", 0.5, 0.5, 0.5], ["N", "2g", 0, 0.5, 0.2609]], "relaxed_in": "r²SCAN", "starting_structure": "a calculated one from the Open Quantum Materials Database"}, "values": {"infrared_active_lines": 5, "strongest_line_cm-1": 583, "its_intensity_km_per_mol": 1530, "total_intensity_km_per_mol": 3811, "highest_polar_longitudinal_frequency_cm-1": 835, "lines": [{"frequency_cm-1": 264, "symmetry": "E (⊥ c)", "relative_intensity": 2, "raman_active": true, "kinetic_energy": "Al 47%, Ga 36%, N 18%"}, {"frequency_cm-1": 446, "symmetry": "B2 (∥ c)", "relative_intensity": 7, "raman_active": true, "kinetic_energy": "Ga 43%, Al 37%, N 20%"}, {"frequency_cm-1": 583, "symmetry": "E (⊥ c)", "relative_intensity": 100, "raman_active": true, "kinetic_energy": "N 87%", "motion": "stretches Ga–N"}, {"frequency_cm-1": 628, "symmetry": "B2 (∥ c)", "relative_intensity": 78, "raman_active": true, "kinetic_energy": "N 58%, Al 42%", "motion": "stretches Al–N"}, {"frequency_cm-1": 675, "symmetry": "E (⊥ c)", "relative_intensity": 63, "raman_active": true, "kinetic_energy": "N 73%, Al 27%", "motion": "stretches Al–N"}, {"frequency_cm-1": 708, "symmetry": "A1", "relative_intensity": null, "raman_active": true, "kinetic_energy": "N 100%", "motion": "stretches Ga–N and Al–N"}]}, "ground_state": {"method": "r²SCAN", "program": "dft", "energy_above_hull_meV_per_atom": 16, "magnetic_order": "none"}, "notes_on_the_results": {"notes": ["The Born charges, as means over directions and each element's atoms, are 2.60 for Ga, 2.58 for Al and −2.59 for N.", "The remaining notes are on the crystal's structure and ground state.", "Another structure of this formula, one from the Materials Project in space group P3m1, lies 8 meV per atom below the crystal."]}, "run_times": {"this_property": ["r²SCAN DFPT Γ-point phonons, permittivity and Born charges with their ground state (4 atoms, 192 k-points, further k-points of its own for the field's response): 11 s on 4 vCPUs (AMD EPYC)."]}}